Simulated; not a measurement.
{"formula": "Na3LiTh2S6", "space_group": "C2/m", "property": "orbital make-up of the electronic states", "method": {"name": "r²SCAN, with Löwdin's projections of the states", "program": "our DFT code", "known_error": "In our tests on 61 crystals, our DFT code and VASP agreed within 0.05 eV on a centre and 1 point on a share nine times in ten, but another choice of orbitals often changes a share by 10 to 60% of itself, and typically moves a centre by 0.1 eV, or by 0.3 for an early metal's d and 0.7 for a metal's p."}, "notes": ["Our DFT code projects the states on free atoms' orbitals, made orthogonal by Löwdin's method, and our own script averages over energy, so counts and shares are approximate.", "A shell's centre is the mean energy of the middle 80% of its filled states, over all its element's atoms, and its marks are the means around their 10% and 90% points. Its count includes its share of the bonds, so a formally empty shell has one too.", "Energies are from the valence-band top, and states are counted down to −12 eV, or −17 for Th 6d and S 3p. A shell may have gaps between its marks, so its centre is a mean and needn't be a level. Weight in a distant band can pull a mark far out, and the centre too.", "The shares of the highest filled and the lowest empty state are means over any states that are degenerate with them. Those within 0.3 eV can differ, since a flatter band nearby can outweigh that state.", "In reality the 5f states of Th are much changed by spin–orbit coupling and by correlation, which are left out, so their figures are only a rough guide.", "The rest of the states lies in shells that aren't named, such as most elements' outer s, or in no orbital, as between the atoms. Most metals' empty p shells aren't projected on, so their neighbours' counts and shares take in part of that weight.", "The d shell of Th is wide enough to take in part of the neighbours' states, so its weight in the filled states can be too high.", "The f shell of Th is empty in the free atom, so its count is mixed in from other states, and its weight in the filled states depends much on the projection.", "r²SCAN puts the empty f levels of Th too low, so their share of the lowest empty states can be too high.", "These states are calculated without spin–orbit coupling, which would split Th 5f and Th 6d.", "The remaining notes are on the crystal's structure and ground state.", "The gap in r²SCAN is typically 20 to 30% too narrow, by our tests."], "structure": {"cell": {"a": 7.071, "b": 12.23, "c": 7.009, "beta": 109.6}, "sites": [["Na", "2a", 0, 0, 0], ["Na", "4g", 0, 0.3389, 0], ["Li", "2d", 0, 0.5, 0.5], ["Th", "4h", 0, 0.1672, 0.5], ["S", "4i", 0.2355, 0, 0.7327], ["S", "8j", 0.2485, 0.3292, 0.7322]], "relaxed_in": "r²SCAN", "starting_structure": "a calculated one, made by putting other elements into a structure from the Materials Project or the Crystallography Open Database and relaxing it with the learned potential PET-OMat"}, "values": {"filled_shells": {"Th 6d": {"electrons_per_atom": 2.3, "centre_eV": null, "lower_mark_eV": null, "upper_mark_eV": -0.8}, "Th 5f": {"electrons_per_atom": 0.7, "centre_eV": -0.64, "lower_mark_eV": -4.0, "upper_mark_eV": -0.1}, "S 3p": {"electrons_per_atom": 4.9, "centre_eV": -1.07, "lower_mark_eV": -2.3, "upper_mark_eV": -0.2}}, "shares_within_0.3_eV_of_the_valence_band_top_percent": {"S 3p": 90, "Th 5f": 7, "Th 6d": 1, "the rest": 3}, "shares_within_0.3_eV_of_the_conduction_band_bottom_percent": {"Th 6d": 60, "Th 5f": 19, "S 3p": 9, "the rest": 12}, "shares_of_the_highest_filled_state_percent": {"S 3p": 94, "Th 5f": 3, "the rest": 2}, "shares_of_the_lowest_empty_state_percent": {"Th 6d": 70, "S 3p": 9, "Th 5f": 7, "the rest": 14}}, "ground_state": {"method": "r²SCAN", "program": "our DFT code", "energy_above_hull_meV_per_atom": 14, "magnetic_order": "none"}, "notes_on_the_results": {"notes": ["Part of Th 6d lies far down, among the s bands, which pull its lower mark down to −10.9 eV, and can pull its centre too, which comes out at −2.97 eV, so neither is given as a value."]}, "run_times": {"this_property": ["Our DFT code, r²SCAN single point with density of states (12 atoms, 100 k-points, 900-point k-mesh for the density of states): 45 s on 16 vCPUs (Intel Xeon)."]}}